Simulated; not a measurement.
{"formula": "Ba3YbInS6", "space_group": "R-3c", "property": "magnetic ground state among collinear orders", "method": {"name": "r²SCAN+rVV10", "program": "dft", "known_error": "On compounds of Ce, Yb and the actinides in our tests, it told rightly whether a magnet has a net moment or is an antiferromagnet in 29 of 41, and gave moments to 30 of 43 that have no magnetic order. Its competing phases and elements may have used any of our builds. Put on one zero, their energies agreed within 0.13 meV per atom in nine of ten, but about one magnetic run in fifty ended in another state."}, "notes": ["The moments are spins alone, and a site's is that within a sphere whose radius is about 0.4 of its atom's shortest bond.", "The values with spin–orbit coupling rest on a further run, with no atom moved and the spins started along c. All the others leave it out.", "r²SCAN binds trivalent Yb too weakly, by about 0.6 eV for each Yb atom beyond its usual error, and divalent YbCl₂ by 0.4, in our tests against measurement. It also puts Yb's filled 4f levels too high, which narrows the gap of a compound of divalent Yb or closes it.", "Beside the open 4f shell of trivalent Ce, Eu or Yb, the gap in r²SCAN+rVV10 usually opens at the 4f levels, and was 4 to 8 times too narrow in our tests on five oxides."], "caution": "Some of these results are doubtful; see the notes after them.", "structure": {"cell": {"a": 12.069, "c": 13.734}, "sites": [["Ba", "18e", 0.3819, 0, 0.25], ["Yb", "6a", 0, 0, 0.25], ["In", "6b", 0, 0, 0], ["S", "36f", 0.0282, 0.1833, 0.3819]], "relaxed_in": "r²SCAN+rVV10", "starting_structure": "a guess, made by putting other elements into another crystal's structure, and relaxing or resizing it with learned potentials"}, "values": {"magnetic_order": "ferromagnetic", "kind_of_order_is_decided_in_this_method": false, "net_moment_μB_per_formula_unit": 1.0, "magnetisation_T": 0.04, "site_moments_μB": {"Yb": 0.75, "S": 0.03}, "with_spin_orbit": {"sizes_of_spin_moments_μB": {"Yb": 0.68}, "net_spin_moment_μB_per_formula_unit": 0.9}, "without_it_on_the_same_k_points": {"sizes_of_spin_moments_μB": {"Yb": 0.75}, "net_spin_moment_μB_per_formula_unit": 1.0}, "list_of_orders_from_another_structure_or_filling": [{"order": "parallel spins", "energy_meV_per_magnetic_atom": 0}, {"order": "spins opposed in none of the Yb–Yb pairs at 6.87 Å and half at 7.28 Å", "energy_meV_per_magnetic_atom": 0.5}, {"order": "spins opposed in all of the Yb–Yb pairs at 6.87 Å and half at 7.28 Å", "energy_meV_per_magnetic_atom": 0.7}, {"order": "spins opposed in all of the Yb–Yb pairs at 6.87 Å and all at 7.28 Å", "energy_meV_per_magnetic_atom": 0.7}]}, "ground_state": {"method": "r²SCAN+rVV10", "program": "dft", "energy_above_hull_meV_per_atom": 0}, "notes_on_the_results": {"notes": ["By their coarse meshes of k-points, the list's energies can be several meV off.", "The runs in the list of orders had another structure, spin state or filling of the orbitals than the ground state, so their energies don't measure the coupling of its spins.", "The magnetic order is undecided, since the lowest states are too close to rank with confidence. One of them has opposed spins and no net moment, and the values are for another.", "This is the lowest state found from 14 collinear starts. The list's distances and energies, per Yb, are from rougher runs with fewer k-points, on one structure close to the final one. With the two compared states relaxed and with the full k-points, the best other state lies 0.5 meV per Yb higher. The list leaves out further states, from +1.0 up.", "Parallel spins gain 131 meV per Yb on leaving the crystal's symmetry, under which the electrons share a degenerate level's orbitals equally. That comes from filling some of those orbitals rather than others, together with the distortion, and mostly from the filling if the atoms hardly move.", "Spin–orbit coupling, which the search of orders leaves out, splits an f shell's levels by itself, so the real crystal may gain nothing by distorting.", "A distortion to a lower symmetry shifts atoms by up to 0.03 Å, which is averaged out in the structure that is given."]}}